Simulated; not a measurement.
{"formula": "K2PmSmS4", "space_group": "P2/m", "property": "relaxed structure and formation energy", "method": {"name": "r²SCAN+rVV10", "program": "our DFT code"}, "notes": ["A learned potential took the relaxation's first steps, and DFT finished it. No distortion of lower symmetry was looked for, except any that an order of spins or orbitals brings, so the crystal may be unstable against one.", "The hull is built from a list of measured and predicted phases of these elements, in the same method. Most of those were relaxed by a learned potential and then loosely by DFT, which in a few left the potential's cell as it was.", "The density takes Pm's mass number as 145.", "A label such as K1 counts that element's sites, in the structure's order.", "The formation energy is relative to bcc K, double hcp Pm, rhombohedral Sm and orthorhombic S₈.", "Our list of phases has no other structure of this formula, so none was compared.", "Pm and Sm are calculated as trivalent, with their 4f electrons held in the core, so those moments and levels are left out. Their PAW files are pslibrary's, regenerated with an added f projector that was set by agreement with VASP.", "Holding 4f in the core leaves false steps in formation energy from one lanthanide to the next. The energy above the hull mostly cancels these steps. A frozen 4f shell overstates the lanthanides' contraction. In our r²SCAN tests against measured cells, insulators' volumes were typically 2% too large with Pr or Nd and 1 to 2% too small with Dy to Tm, against 0.5% too large with Y, La or Lu. Sm's empty 4f level may really lie below the conduction band, and narrow the gap.", "Promethium has no stable isotope, so this crystal is radioactive.", "The gap in r²SCAN+rVV10 is usually too narrow, unless a real 4f level lies inside it."], "structure": {"cell": {"a": 7.144, "b": 4.124, "c": 7.661, "beta": 108.11}, "sites": [["K", "1a", 0, 0, 0], ["K", "1e", 0.5, 0.5, 0], ["Pm", "1f", 0, 0.5, 0.5], ["Sm", "1g", 0.5, 0, 0.5], ["S", "2m", 0.2379, 0, 0.7094], ["S", "2n", 0.2652, 0.5, 0.2913]], "relaxed_in": "r²SCAN+rVV10", "before_relaxation": {"source": "a calculated one from the Alexandria database", "space_group": "P2/m", "cell": {"a": 7.195, "b": 4.153, "c": 7.772, "beta": 107.96}, "sites": [["K", "1a", 0, 0, 0], ["K", "1e", 0.5, 0.5, 0], ["Pm", "1f", 0, 0.5, 0.5], ["Sm", "1g", 0.5, 0, 0.5], ["S", "2m", 0.2364, 0, 0.706], ["S", "2n", 0.266, 0.5, 0.2944]]}}, "values": {"formation_energy_eV_per_atom": -2.17, "energy_above_hull_meV_per_atom": 0, "band_gap_eV": 2.54, "gap_is_direct": true, "least_direct_gap_eV": 2.54, "density_g_per_cm3": 3.88, "volume_Å3_per_atom": 26.81, "magnetic_order_without_4f_moments": "none", "dimensions_of_bonding": 3, "is_polar": false, "nearest_neighbours_Å": {"Sm–S": 2.82, "Pm–S": 2.83, "K–S": 3.18}, "neighbours": {"K1": "6 S at 3.19 Å [KS₆ octahedron, angles 80 to 100°]", "K2": "6 S at 3.18 Å [KS₆ octahedron, angles 80 to 100°]", "Pm": "6 S at 2.83 Å [PmS₆ octahedron, angles 86 to 94°]", "Sm": "6 S at 2.82 Å [SmS₆ octahedron, angles 86 to 94°]", "S1": "1 Sm at 2.82 Å, 2 Pm at 2.83 Å and 3 K (2 at 3.18 and 1 at 3.19 Å)", "S2": "2 Sm at 2.82 Å, 1 Pm at 2.83 Å and 3 K (1 at 3.18 and 2 at 3.19 Å)"}, "lowest_mixture_of_other_formulas": [{"formula": "KPmS2", "space_group": "R-3m", "share_of_atoms": 0.5, "formation_energy_eV_per_atom": -2.164, "structure_is_by_analogy": true}, {"formula": "KSmS2", "space_group": "R-3m", "share_of_atoms": 0.5, "formation_energy_eV_per_atom": -2.176, "structure_is_from": "the Materials Project"}], "energy_above_that_mixture_meV_per_atom": 0}, "notes_on_the_results": {"notes": ["Through its 6 S, Pm shares edges with 2 Pm and 4 Sm. Through its 6 S, Sm shares edges with 4 Pm and 2 Sm. That count leaves out K.", "No moments survive from a start with parallel spins.", "The band gap is direct, at Γ. The conduction bands are as low at the zone-boundary point k = (0.5, 0.5, −0.5), to within 0.01 eV. Here k is in the reciprocal axes of the conventional cell."], "on_the_method": {"known_error": "On compounds with a large volume per atom in our tests, it missed measured formation enthalpies by 0.06 eV per atom and volumes by 1.7% on average. Its competing phases and elements may have used any of our builds. Put on one zero, their energies agreed within 0.13 meV per atom in nine of ten, but about one magnetic run in fifty ended in another state."}}, "run_times": {"relaxation_and_ground_state": ["The learned potential PET-OMat, first guess at the structure, which DFT may not use (8 atoms): 7 s on 4 vCPUs (AMD EPYC).", "Our DFT code, r²SCAN+rVV10 single point, 2 runs (8 atoms): 10 s (200 k-points) and 15 s (48 k-points, spin-polarised) on 4 vCPUs.", "Our DFT code, r²SCAN+rVV10 relaxation (8 atoms, 48 k-points, 5 steps): 10 s on 4 vCPUs (AMD EPYC).", "Our DFT code, r²SCAN+rVV10 single point with band energies (8 atoms, 48 k-points, bands at 111 k-points): 8 s on 16 vCPUs (Intel Xeon).", "Our DFT code, r²SCAN+rVV10 single point with band energies (8 atoms, 48 k-points, bands at 21 k-points): 9 s on 4 vCPUs (AMD EPYC).", "Together these used 5.5 vCPU-minutes."]}}